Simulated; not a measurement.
{"formula": "Tl2Ac2US6", "space_group": "C2/m", "property": "effective masses", "method": {"name": "r²SCAN+rVV10 without spin–orbit coupling or phonons, as the bare bands' conductivity masses, averaged over each edge's carriers at 300 K", "program": "The DFT code and BoltzTraP2 26.3.1"}, "notes": ["A carrier's mass is the harmonic mean over directions.", "The distance to the next band is the least at one k-point, among the states within 0.1 eV of the edge.", "The masses are averaged over magnetic domains.", "The moments are held in their order, which a real crystal may have lost at 300 K. Another order, even of nearly the same energy, can halve or double a heavy mass.", "Values are capped at 50 mₑ. A heavier mass is only rough, and the interpolation's noise can make it far too light.", "In reality an actinide's 5f bands are much changed by spin–orbit coupling and by correlation, which are left out, so the figures for any edge that is made of them are only a rough guide.", "The remaining notes are on the crystal's structure and ground state.", "A partly filled 5f shell has several states in r²SCAN, and a calculation can end in one that is up to 0.1 eV per atom above the lowest, with another gap and another ranking of the magnetic orders.", "The ground state's moments on uranium are the spins alone, without the orbital moments that spin–orbit coupling brings. The real moments on uranium, and their order, may be quite different, or they may vanish.", "r²SCAN puts the filled 5f levels of uranium too high and the empty ones too low, so the real gap may be much wider than r²SCAN's.", "With spin–orbit coupling a gap in r²SCAN+rVV10 is usually too narrow, so it needn't be nearer the real one than the gap without.", "r²SCAN+rVV10 can choose the wrong magnetic order, or give one to a crystal that really has none."], "caution": "Some of these results are doubtful; see the notes after them.", "values": {"electron_mass_mₑ": 14, "electron_masses_by_direction_mₑ": {"along b": 12, "at 19° from a": 13, "at 19° from the normal to the ab plane": 18}, "electron_density_of_states_mass_mₑ": 6.3, "effective_density_of_conduction_states_at_300_K_per_cm3": 4e+20, "distance_to_the_next_conduction_band_of_its_spin_eV": 0.21, "hole_mass_mₑ": 30, "hole_masses_by_direction_mₑ": {"along b": 19, "at 10° from the normal to the ab plane": 28, "at 10° from a": "over 50"}, "hole_density_of_states_mass_mₑ": 13, "effective_density_of_valence_states_at_300_K_per_cm3": 1.2e+21, "distance_to_the_next_valence_band_of_its_spin_eV": 0.0}, "structure": {"cell": {"a": 7.501, "b": 12.874, "c": 7.646, "beta": 109.16}, "sites": [["Tl", "4g", 0, 0.1682, 0], ["Ac", "4h", 0, 0.3344, 0.5], ["U", "2c", 0, 0, 0.5], ["S", "4i", 0.2318, 0, 0.2904], ["S", "8j", 0.2215, 0.1559, 0.7032]], "relaxed_in": "r²SCAN+rVV10", "starting_structure": "a calculated one from the Alexandria database"}, "ground_state": {"method": "r²SCAN+rVV10", "program": "dft", "energy_above_hull_meV_per_atom": 124, "magnetic_order": "antiferromagnetic", "kind_of_order_is_decided_in_this_method": false}, "notes_on_the_results": {"notes": ["Holes: 19.4 mₑ along b, 27.9 at 10° from the normal to the ab plane and 89 at 10° from a, with a harmonic mean of 30.4. Their density-of-states mass, with all bands and valleys, is 12.9 mₑ. At the edge's own wavevector, the next band of its spin lies 0.14 eV lower. Among the states within 0.1 eV of the edge, that vertical distance falls to zero.", "The gap of these bands, 0.91 eV, is well under HSE06's, 2.62, so their edges may be other states than the real ones, or have other shapes.", "The magnetic cell is twice as large as the crystal's primitive cell. That folds the bands, so the next band can be the same one, brought from another wavevector.", "The remaining notes are on the crystal's structure and ground state.", "The magnetic order is undecided, since the lowest states are too close to rank with confidence. The spins lie 7.4 Å or more apart and hardly couple, so they would be paramagnetic at all but the lowest temperatures.", "The gap depends on the order: in r²SCAN+rVV10 and on the same k-points, another state, with a net moment of 2.0 μB per formula unit, has a gap that is 0.08 eV narrower.", "In its magnetic order, a distortion strains the crystal by up to 0.2%, which is averaged out in the structure that is given."], "on_the_method": {"known_error": "We have no test on magnets or on bands as narrow as its electrons' and holes', whose masses depend strongly on the functional, and whose real carriers often hop as small polarons."}}, "run_times": {"this_property": ["r²SCAN+rVV10 single point with band energies, 4 runs (22 atoms, 90 k-points, spin-polarised): from 16 min (bands at 320 k-points) to 27 min (bands at 140 k-points) on 16 vCPUs (Intel Xeon), summing to 88 min.", "BoltzTraP2, band interpolation and Boltzmann transport (22 atoms, 10 bands, 154 irreducible k-points): 4 s on 4 vCPUs (AMD EPYC).", "Together these used 24 vCPU-hours."]}}